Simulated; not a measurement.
{"formula": "RbLiBa2I6", "space_group": "R3", "property": "relaxed structure and formation energy", "method": {"name": "r²SCAN+rVV10", "program": "our DFT code"}, "notes": ["A learned potential took the relaxation's first steps, and DFT finished it. No distortion of lower symmetry was looked for, except any that an order of spins or orbitals brings, so the crystal may be unstable against one.", "The values with spin–orbit coupling rest on a further run, with no atom moved. All the others leave it out. In our tests on six compounds, our DFT code and VASP differed by 0.01 eV per atom on average in the coupling's effect on the formation energy.", "The hull is built from a list of measured and predicted phases of these elements, in the same method. Most of those were relaxed by a learned potential and then loosely by DFT, which in a few left the potential's cell as it was.", "A label such as Ba1 counts that element's sites, in the structure's order.", "The formation energy is relative to bcc Rb, bcc Li, bcc Ba and solid I₂.", "Our list of phases has no other structure of this formula, so none was compared.", "The gap of a halide in r²SCAN+rVV10 is typically 25 to 35% too narrow, by our tests.", "With spin–orbit coupling a gap in r²SCAN+rVV10 is usually too narrow, so it needn't be nearer the real one than the gap without."], "structure": {"cell": {"a": 8.512, "c": 22.462}, "sites": [["Rb", "3a", 0, 0, 0], ["Li", "3a", 0, 0, 0.4868], ["Ba", "3a", 0, 0, 0.2906], ["Ba", "3a", 0, 0, 0.8019], ["I", "9b", 0.0142, 0.3758, 0.2283], ["I", "9b", 0.0058, 0.7213, 0.4026]], "relaxed_in": "r²SCAN+rVV10", "before_relaxation": {"source": "a calculated one from the Alexandria database", "space_group": "R3", "cell": {"a": 8.666, "c": 23.076}, "sites": [["Rb", "3a", 0, 0, 0], ["Li", "3a", 0, 0, 0.4803], ["Ba", "3a", 0, 0, 0.29], ["Ba", "3a", 0, 0, 0.8012], ["I", "9b", 0.0081, 0.3654, 0.225], ["I", "9b", 0.0124, 0.7269, 0.4008]]}}, "values": {"formation_energy_eV_per_atom": -1.783, "energy_above_hull_meV_per_atom": 100, "cohesive_energy_eV_per_atom": 3.34, "band_gap_eV": 4.56, "gap_is_direct": true, "least_direct_gap_eV": 4.56, "density_g_per_cm3": 3.99, "volume_Å3_per_atom": 46.98, "magnetic_order": "none", "formation_energy_with_spin_orbit_eV_per_atom": -1.767, "band_gap_with_spin_orbit_eV": 4.27, "least_direct_gap_with_spin_orbit_eV": 4.27, "dimensions_of_bonding": 3, "is_polar": true, "nearest_neighbours_Å": {"Li–I": 3.05, "Ba–I": 3.39, "Rb–I": 3.48}, "neighbours": {"Rb": "6 I (3 at 3.48 and 3 at 3.66 Å) [RbI₆ octahedron, angles 83 to 102°]", "Li": "6 I (3 at 3.05 and 3 at 3.10 Å) [LiI₆ octahedron, angles 86 to 94°]", "Ba1": "6 I (3 at 3.44 and 3 at 3.48 Å) [BaI₆ octahedron, angles 73 to 105°]", "Ba2": "6 I (3 at 3.39 and 3 at 3.49 Å) [BaI₆ octahedron, angles 76 to 102°]", "I1": "1 Li at 3.10 Å, 2 Ba at 3.44 and 3.49 Å and 1 Rb at 3.66 Å", "I2": "1 Li at 3.05 Å, 2 Ba at 3.39 and 3.48 Å and 1 Rb at 3.48 Å"}, "lowest_mixture_of_other_formulas": [{"formula": "RbBa2I5", "space_group": "P2_1/c", "share_of_atoms": 0.8, "formation_energy_eV_per_atom": -2.012, "structure_is_from": "the Materials Project"}, {"formula": "LiI", "space_group": "Fm-3m", "share_of_atoms": 0.2, "formation_energy_eV_per_atom": -1.365, "structure_is_from": "the Materials Project"}], "energy_above_that_mixture_meV_per_atom": 100}, "notes_on_the_results": {"notes": ["Through its 6 I, Li shares a face with 1 Ba, edges with 3 Ba, and corners with 3 Ba. Through its 6 I, Ba1 shares a face with 1 Li, and corners with 3 Li and 6 Ba (Ba–I–Ba 121 to 135°). Through its 6 I, Ba2 shares edges with 3 Li, and corners with 6 Ba (Ba–I–Ba 121 to 135°). That count leaves out Rb.", "No moments survive from a start with parallel spins.", "The band gap is direct, at Γ."], "on_the_method": {"known_error": "On compounds with a large volume per atom in our tests, it missed measured formation enthalpies by 0.06 eV per atom and volumes by 1.7% on average. Its competing phases and elements may have used any of our builds. Put on one zero, their energies agreed within 0.13 meV per atom in nine of ten, but about one magnetic run in fifty ended in another state."}}, "run_times": {"relaxation_and_ground_state": ["The learned potential PET-MAD, first guess at the structure, which DFT may not use (10 atoms): 7 s on 4 vCPUs (AMD EPYC).", "Our DFT code, r²SCAN+rVV10 single point, 2 runs (10 atoms): 13 s (16 k-points) and 21 s (25 k-points, spin-polarised) on 4 vCPUs (Intel Xeon).", "Our DFT code, r²SCAN+rVV10 relaxation, 2 runs (10 atoms): 10 s (25 k-points, 6 steps) and 10 s (98 k-points, 2 steps) on 16 vCPUs (Intel Xeon).", "Our DFT code, r²SCAN+rVV10 single point with band energies (10 atoms, 25 k-points, bands at 43 k-points): 20 s on 16 vCPUs (Intel Xeon).", "Our DFT code, r²SCAN+rVV10 single point with band energies (10 atoms, 25 k-points, bands at 18 k-points): 30 s on 4 vCPUs (Intel Xeon).", "Our DFT code, r²SCAN+rVV10+SOC single point with band energies, 2 runs (10 atoms, 16 k-points): 22 s (with a search for the band edges over many further k-points) and 30 s (bands at 8 k-points) on 16 vCPUs (Intel Xeon).", "Together these used 29 vCPU-minutes."]}}